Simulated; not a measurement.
{"series": "Al0.75Sc0.25N with n Ga on cation sites, in a cell of 48 formula units, as a film at -1% strain", "what_changes": "the number n", "about": "These values are gathered from the members' own records, and the series may have further members that aren't given here. A pair of members is compared in the methods that have both. The methods disagree on it if two put it in opposite orders, each by more than any stated margin, and it's otherwise too close to tell if one is within that margin. Signs are counted likewise. A percentage is null where the mean size is within the margin. Agreement between methods doesn't show that they're right.", "quantities": [{"quantity": "the wurtzite phase's gap, in eV", "methods_and_checks": ["DFT, from structures that the learned potential PET-MAD proposed. Each semilocal functional has its own relaxations, and any other method is a single point on those of r²SCAN+rVV10. A film is a bulk cell, strained from its own composition's stress-free wurtzite phase. The gap counts a defect's level. The nearest checks against measurements follow. The HSE06 gap, against AlScN, AlBN, AlYN and ZnMgO films: 12% off on 13 values (mark 10%); the changes are 39% off; 7 of 8 go the right way. This missed our marks."], "members": [{"member": "n = 0 (Al36Sc12N48)", "r²SCAN+rVV10": 4.08, "r²SCAN": 4.1, "PBEsol": 3.61, "LDA": 3.58, "HSE06": 4.99}, {"member": "n = 4 (Al32Sc12Ga4N48)", "r²SCAN+rVV10": 4.09, "r²SCAN": 4.11, "PBEsol": 3.65, "LDA": 3.63, "HSE06": 4.97}, {"member": "n = 8 (Al28Sc12Ga8N48)", "r²SCAN+rVV10": 4.04, "r²SCAN": 4.06, "PBEsol": 3.59, "LDA": 3.58, "HSE06": 4.91}], "agreement": {"margin": 0.03, "all methods": {"on_each_member's_sign": {"agree": 3, "disagree": 0}, "on_each_pair's_order": {"agree": 1, "disagree": 0, "too_close_to_tell": 2}}, "r²SCAN against r²SCAN+rVV10": {"on_each_member's_sign": {"agree": 3, "disagree": 0}, "on_each_pair's_order": {"agree": 2, "disagree": 0, "too_close_to_tell": 1}, "mean_difference": 0.02, "mean_absolute_difference_as_percent_of_the_mean_size": 0.5, "mean_absolute_difference_in_changes_between_members_as_percent_of_their_mean_size": 0.0}, "PBEsol against r²SCAN+rVV10": {"on_each_member's_sign": {"agree": 3, "disagree": 0}, "on_each_pair's_order": {"agree": 1, "disagree": 0, "too_close_to_tell": 2}, "mean_difference": -0.453, "mean_absolute_difference_as_percent_of_the_mean_size": 11.1, "mean_absolute_difference_in_changes_between_members_as_percent_of_their_mean_size": 60.0}, "LDA against r²SCAN+rVV10": {"on_each_member's_sign": {"agree": 3, "disagree": 0}, "on_each_pair's_order": {"agree": 1, "disagree": 0, "too_close_to_tell": 2}, "mean_difference": -0.473, "mean_absolute_difference_as_percent_of_the_mean_size": 11.6, "mean_absolute_difference_in_changes_between_members_as_percent_of_their_mean_size": 80.0}, "HSE06 against r²SCAN+rVV10": {"on_each_member's_sign": {"agree": 3, "disagree": 0}, "on_each_pair's_order": {"agree": 2, "disagree": 0, "too_close_to_tell": 1}, "mean_difference": 0.887, "mean_absolute_difference_as_percent_of_the_mean_size": 21.8, "mean_absolute_difference_in_changes_between_members_as_percent_of_their_mean_size": 80.0}}}, {"quantity": "the barrier to uniform reversal by the layered hexagonal structure, in meV per formula unit", "methods_and_checks": ["DFT, from structures that the learned potential PET-MAD proposed. Each semilocal functional has its own relaxations, and any other method is a single point on those of r²SCAN+rVV10. A film is a bulk cell, strained from its own composition's stress-free wurtzite phase. A barrier is its top over the starting state, so it leaves out the larger climb from any lower structure on the way. Barriers have no measured values. The nearest checks against measurements follow, for r²SCAN+rVV10. The steepest slope of a uniform reversal's energy against its polarisation, in stress-free cells, against alloy films' coercive fields: 4.0 times as large on 9 values (mark 50%). This missed our marks. In clamped AlScN it's 6 times. Films switch by nuclei and moving walls. That slope's relative changes, against those of coercive fields: the changes are 39% off; 12 of 14 go the right way. This met our marks."], "members": [{"member": "n = 0 (Al36Sc12N48)", "r²SCAN+rVV10": 356.4, "r²SCAN": 364.6, "PBEsol": 312.2, "LDA": 311.1, "HSE06": 353.1}, {"member": "n = 4 (Al32Sc12Ga4N48)", "r²SCAN+rVV10": 381.5, "r²SCAN": 388.5, "PBEsol": 339.5, "LDA": 342.1, "HSE06": 379.7}, {"member": "n = 8 (Al28Sc12Ga8N48)", "r²SCAN+rVV10": 404.2, "r²SCAN": 410.0, "PBEsol": 364.2, "LDA": 369.6, "HSE06": 403.3}], "agreement": {"margin": 2.0, "all methods": {"on_each_member's_sign": {"agree": 3, "disagree": 0}, "on_each_pair's_order": {"agree": 3, "disagree": 0}}, "r²SCAN against r²SCAN+rVV10": {"on_each_member's_sign": {"agree": 3, "disagree": 0}, "on_each_pair's_order": {"agree": 3, "disagree": 0}, "mean_difference": 7.0, "mean_absolute_difference_as_percent_of_the_mean_size": 1.8, "mean_absolute_difference_in_changes_between_members_as_percent_of_their_mean_size": 5.0}, "PBEsol against r²SCAN+rVV10": {"on_each_member's_sign": {"agree": 3, "disagree": 0}, "on_each_pair's_order": {"agree": 3, "disagree": 0}, "mean_difference": -42.1, "mean_absolute_difference_as_percent_of_the_mean_size": 11.0, "mean_absolute_difference_in_changes_between_members_as_percent_of_their_mean_size": 8.8}, "LDA against r²SCAN+rVV10": {"on_each_member's_sign": {"agree": 3, "disagree": 0}, "on_each_pair's_order": {"agree": 3, "disagree": 0}, "mean_difference": -39.8, "mean_absolute_difference_as_percent_of_the_mean_size": 10.4, "mean_absolute_difference_in_changes_between_members_as_percent_of_their_mean_size": 22.4}, "HSE06 against r²SCAN+rVV10": {"on_each_member's_sign": {"agree": 3, "disagree": 0}, "on_each_pair's_order": {"agree": 3, "disagree": 0}, "mean_difference": -2.0, "mean_absolute_difference_as_percent_of_the_mean_size": 0.5, "mean_absolute_difference_in_changes_between_members_as_percent_of_their_mean_size": 5.0}}}, {"quantity": "the barrier on the lowest free path found, in meV per formula unit", "methods_and_checks": ["DFT, from structures that the learned potential PET-MAD proposed. Each semilocal functional has its own relaxations, and any other method is a single point on those of r²SCAN+rVV10. A film is a bulk cell, strained from its own composition's stress-free wurtzite phase. A barrier is its top over the starting state, so it leaves out the larger climb from any lower structure on the way. On a free path the rows of atoms needn't reverse in step, so its barrier depends on the cell's size. The main method is r²SCAN+rVV10. The other methods have only the saddle that is highest in the main one. Barriers have no measured values. The nearest checks against measurements follow, for r²SCAN+rVV10. The steepest slope of a uniform reversal's energy against its polarisation, in stress-free cells, against alloy films' coercive fields: 4.0 times as large on 9 values (mark 50%). This missed our marks. In clamped AlScN it's 6 times. Films switch by nuclei and moving walls. That slope's relative changes, against those of coercive fields: the changes are 39% off; 12 of 14 go the right way. This met our marks."], "members": [{"member": "n = 0 (Al36Sc12N48)", "r²SCAN+rVV10": 83.9, "r²SCAN": 80.4, "PBEsol": 80.0, "LDA": 83.5, "HSE06": 79.5}, {"member": "n = 4 (Al32Sc12Ga4N48)", "r²SCAN+rVV10": 86.9, "r²SCAN": 83.0, "PBEsol": 82.5, "LDA": 86.4, "HSE06": 81.9}, {"member": "n = 8 (Al28Sc12Ga8N48)", "r²SCAN+rVV10": 88.7, "r²SCAN": 84.3, "PBEsol": 84.1, "LDA": 88.6, "HSE06": 82.6}], "agreement": {"margin": 2.0, "all methods": {"on_each_member's_sign": {"agree": 3, "disagree": 0}, "on_each_pair's_order": {"agree": 2, "disagree": 0, "too_close_to_tell": 1}}, "r²SCAN against r²SCAN+rVV10": {"on_each_member's_sign": {"agree": 3, "disagree": 0}, "on_each_pair's_order": {"agree": 2, "disagree": 0, "too_close_to_tell": 1}, "mean_difference": -3.93, "mean_absolute_difference_as_percent_of_the_mean_size": 4.5, "mean_absolute_difference_in_changes_between_members_as_percent_of_their_mean_size": 18.8}, "PBEsol against r²SCAN+rVV10": {"on_each_member's_sign": {"agree": 3, "disagree": 0}, "on_each_pair's_order": {"agree": 2, "disagree": 0, "too_close_to_tell": 1}, "mean_difference": -4.3, "mean_absolute_difference_as_percent_of_the_mean_size": 5.0, "mean_absolute_difference_in_changes_between_members_as_percent_of_their_mean_size": 14.6}, "LDA against r²SCAN+rVV10": {"on_each_member's_sign": {"agree": 3, "disagree": 0}, "on_each_pair's_order": {"agree": 2, "disagree": 0, "too_close_to_tell": 1}, "mean_difference": -0.333, "mean_absolute_difference_as_percent_of_the_mean_size": 0.4, "mean_absolute_difference_in_changes_between_members_as_percent_of_their_mean_size": 8.3}, "HSE06 against r²SCAN+rVV10": {"on_each_member's_sign": {"agree": 3, "disagree": 0}, "on_each_pair's_order": {"agree": 2, "disagree": 0, "too_close_to_tell": 1}, "mean_difference": -5.17, "mean_absolute_difference_as_percent_of_the_mean_size": 6.0, "mean_absolute_difference_in_changes_between_members_as_percent_of_their_mean_size": 35.4}}}, {"quantity": "the polarisation that reverses by the layered hexagonal structure, in μC/cm²", "methods_and_checks": ["DFT, from structures that the learned potential PET-MAD proposed. Each semilocal functional has its own relaxations, and any other method is a single point on those of r²SCAN+rVV10. A film is a bulk cell, strained from its own composition's stress-free wurtzite phase. The nearest checks against measurements follow, for r²SCAN+rVV10. The polarisation, against the remanent one of AlScN, AlBN, AlYN, AlGdN, GaScN and ZnMgO films: 7% off on 15 values (mark 10%); the changes are 37% off; 6 of 6 go the right way. This met our marks."], "members": [{"member": "n = 0 (Al36Sc12N48)", "r²SCAN+rVV10": 122.9, "r²SCAN": 123.1, "PBEsol": 121.9, "LDA": 123.3}, {"member": "n = 4 (Al32Sc12Ga4N48)", "r²SCAN+rVV10": 123.9, "r²SCAN": 124.0, "PBEsol": 123.2, "LDA": 124.8}, {"member": "n = 8 (Al28Sc12Ga8N48)", "r²SCAN+rVV10": 124.7, "r²SCAN": 124.7, "PBEsol": 124.2, "LDA": 125.9}], "agreement": {"margin": 0.3, "all methods": {"on_each_member's_sign": {"agree": 3, "disagree": 0}, "on_each_pair's_order": {"agree": 3, "disagree": 0}}, "r²SCAN against r²SCAN+rVV10": {"on_each_member's_sign": {"agree": 3, "disagree": 0}, "on_each_pair's_order": {"agree": 3, "disagree": 0}, "mean_difference": 0.1, "mean_absolute_difference_as_percent_of_the_mean_size": 0.1, "mean_absolute_difference_in_changes_between_members_as_percent_of_their_mean_size": 11.1}, "PBEsol against r²SCAN+rVV10": {"on_each_member's_sign": {"agree": 3, "disagree": 0}, "on_each_pair's_order": {"agree": 3, "disagree": 0}, "mean_difference": -0.733, "mean_absolute_difference_as_percent_of_the_mean_size": 0.6, "mean_absolute_difference_in_changes_between_members_as_percent_of_their_mean_size": 27.8}, "LDA against r²SCAN+rVV10": {"on_each_member's_sign": {"agree": 3, "disagree": 0}, "on_each_pair's_order": {"agree": 3, "disagree": 0}, "mean_difference": 0.833, "mean_absolute_difference_as_percent_of_the_mean_size": 0.7, "mean_absolute_difference_in_changes_between_members_as_percent_of_their_mean_size": 44.4}}}]}